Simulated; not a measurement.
{"formula": "Ti4ZnC2S", "space_group": "P-6m2", "property": "plasma frequency and Fermi velocity", "method": {"name": "r²SCAN", "program": "The DFT code and BoltzTraP2 26.3.1", "known_error": "In our tests on 28 metals, its plasma frequencies missed the measured ones by 13% in the median and were mostly too high, most of all in the magnets Fe and FeSn, at 1.7 and 2.6 times the measured."}, "notes": ["BoltzTraP2 interpolated the bands from 425 irreducible k-points. The sums over the Fermi surface are at 300 K, without spin–orbit coupling. The plasma frequency is Drude's, unscreened. All electrons are taken to have one mean free path λ, which isn't calculated. Correlations that make electrons heavier are left out."], "values": {"plasma_frequency_eV": 3.32, "rms_fermi_velocity_1e5_m_per_s": 4.02, "resistivity_times_mean_free_path_1e-16_ohm_m2": 18.9, "lowest_plasma_frequency_eV": 1.53, "highest_plasma_frequency_eV": 3.92, "resistivity_times_mean_free_path_along_best_axis_1e-16_ohm_m2": 13.9, "resistivity_times_mean_free_path_along_worst_axis_1e-16_ohm_m2": 67.2}, "structure": {"cell": {"a": 3.126, "c": 12.418}, "sites": [["Ti", "2g", 0, 0, 0.3625], ["Ti", "2h", "1/3", "2/3", 0.18], ["Zn", "1a", 0, 0, 0], ["C", "2i", "2/3", "1/3", 0.2688], ["S", "1d", "1/3", "2/3", 0.5]], "relaxed_in": "r²SCAN", "starting_structure": "a calculated one from the Open Quantum Materials Database"}, "ground_state": {"method": "r²SCAN", "program": "dft", "energy_above_hull_meV_per_atom": 40, "magnetic_order": "none"}, "notes_on_the_results": {"notes": ["The plasma frequency is 3.92 eV in the ab plane and 1.53 along c, with a root mean square of 3.32. On their own k-mesh, these sums have 0.34 states per eV and atom at the Fermi level.", "The resistivity times λ is 13.9 × 10⁻¹⁶ Ω m² in the ab plane and 67.2 along c, with a harmonic mean of 18.9."]}, "run_times": {"this_property": ["r²SCAN single point with band energies, 2 runs (8 atoms, 676 k-points): 14 s (bands at 81 k-points) and 19 s (bands at 192 k-points) on 4 vCPUs (AMD EPYC).", "r²SCAN single point with band energies, 3 runs (8 atoms, 676 k-points): from 10 s (bands at 425 k-points) to 15 s (bands at 320 k-points) on 16 vCPUs (AMD EPYC), summing to 37 s.", "BoltzTraP2, band interpolation and Boltzmann transport, 3 runs (8 atoms): from 5 s (3 bands, 81 irreducible k-points) to 8 s (4 bands, 425 irreducible k-points) on 4 vCPUs (AMD EPYC), summing to 19 s.", "Together these used 13 vCPU-minutes."]}}